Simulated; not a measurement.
{"formula": "CdGeAs2", "space_group": "I-42d", "property": "sound speeds, the Debye temperature, and rough estimates of the thermal conductivity", "method": {"name": "Christoffel's equation for sound, starting from the crystal as relaxed in optB88-vdW", "program": "VASP 6.6.1", "run_in": "optB88-vdW", "by_quantity": ["Debye temperature, longitudinal speed of sound, transverse speed of sound: optB88-vdW, from the elastic constants"], "in_general": "The elastic constants, from strained cells in the ground state's own method, give the speeds and the Debye temperature. Cahill's model gives the conductivity of a glass, and Slack's formula a rough one for the crystal, with no scattering calculated and the anharmonicity guessed from Poisson's ratio. In our test on 51 measured crystals, with r²SCAN's elastic constants, Slack's was typically off by a factor of 2.6, either way. The ground state's own program gives the stresses. Our own scripts fit the elastic constants to them, and apply the published formulas."}, "structure": {"cell": {"a": 6.038, "c": 11.433}, "sites": [["Cd", "4a", 0, 0, 0], ["Ge", "4b", 0, 0, 0.5], ["As", "8d", 0.2759, 0.25, 0.125]], "relaxed_in": "optB88-vdW", "starting_structure": "a calculated one from the Materials Project"}, "values": {"longitudinal_sound_speed_of_a_polycrystal_in_km/s": 4.09, "shear_sound_speed_of_a_polycrystal_in_km/s": 2.22, "Debye_mean_of_the_sound_speeds_in_km/s": 2.46, "highest_sound_speed_in_any_direction_in_km/s": 4.36, "lowest_sound_speed_in_any_direction_in_km/s": 1.73, "acoustic_impedance_of_a_polycrystal_in_MRayl": 21.8, "Debye_temperature_from_the_elastic_constants_in_K": 247, "least_lattice_thermal_conductivity_at_300_K_by_Cahill's_model_in_W/(m_K)": 0.51, "lattice_thermal_conductivity_at_300_K_by_Slack's_formula_in_W/(m_K)": 3.3}, "notes_on_the_results": {"notes": ["Sound, from the elastic constants by VASP's optB88-vdW: in a polycrystal 4.09 km/s lengthwise and 2.22 in shear, from a bulk modulus of 53.9 GPa, a shear modulus of 26.4 GPa and a density of 5.34 g/cm³. Its acoustic impedance is 21.8 MRayl.", "The three waves' speeds in km/s are 3.87, 2.60 and 2.53 along a; 3.64, 2.60 and 2.60 along c. Over all directions they range from 1.73 to 4.36.", "Debye temperature: 247 K, from a mean speed of 2.46 km/s, which is over the single crystal's directions and weights the slowest waves most.", "Cahill's model gives 0.51 W/(m K) at 300 K for the conductivity that its lattice would have as a glass, which is roughly the least that it could have.", "Slack's formula gives 3.3 W/(m K) at 300 K, for 8 atoms in the primitive cell and a Grüneisen parameter of 1.71, which is only guessed from Poisson's ratio, 0.29. No scattering of phonons was calculated."]}, "run_times": {"this_calculation": ["The learned potential PET-OMat, finite-difference Hessian to precondition DFT's relaxation, 4 runs (8 atoms): 11 to 12 s each on 4 vCPUs (AMD EPYC), summing to 45 s.", "VASP, optB88-vdW relaxation in a fixed cell for the elastic constants, 4 runs (8 atoms, 11×11×11 k-mesh): from 6.3 min to 32 min (both of those: 2 steps) on 16 vCPUs, summing to 73 min.", "Together these used 20 vCPU-hours."]}}